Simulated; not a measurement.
{"formula": "VIrGa", "space_group": "P-62m", "property": "magnetic ground state among collinear orders", "method": {"name": "r²SCAN", "program": "dft", "known_error": "On metals of V to Ni other than oxides and halides in our tests, it told rightly whether a magnet has a net moment or is an antiferromagnet in 82 of 96, made strong magnets' net moments 14% too large on average, and gave moments to 13 of 22 that have no magnetic order. Its competing phases and elements may have used any of our builds. Put on one zero, their energies agreed within 0.13 meV per atom in nine of ten, but about one magnetic run in fifty ended in another state."}, "notes": ["The moments are spins alone, and a site's is that within a sphere whose radius is about 0.4 of its atom's shortest bond.", "The values with spin–orbit coupling rest on a further run, with no atom moved and the spins started along c. All the others leave it out.", "Plain r²SCAN's moments in the antiferromagnetic metals that we tested were about right where the measured ones are large, but 1 to 2 μB too high where those are about 2 μB or less. Plain r²SCAN also gives moments, small or large, to many metals that have no magnetic order."], "caution": "Some of these results are doubtful; see the notes after them.", "values": {"magnetic_order": "antiferromagnetic", "kind_of_order_is_decided_in_this_method": true, "net_moment_μB_per_formula_unit": 0.0, "site_moments_μB": {"V": [0.83, -0.83, 0.76, -0.76]}, "with_spin_orbit": {"sizes_of_spin_moments_μB": {"V": 0.79}}, "without_it_on_the_same_k_points": {"sizes_of_spin_moments_μB": {"V": 0.79}}, "list_of_orders": [{"order": "the ground state's order (spins opposed in all of the V–V pairs at 2.80 Å, 2/3 at 3.97 Å and 2/3 at 4.56 Å)", "energy_meV_per_magnetic_atom": -18.8}, {"order": "spins opposed in all of the V–V pairs at 2.80 Å, none at 3.97 Å and none at 4.56 Å", "energy_meV_per_magnetic_atom": -14.3}, {"order": "spins opposed in all of the V–V pairs at 2.80 Å, 2/3 at 3.97 Å and none at 4.56 Å", "energy_meV_per_magnetic_atom": -11.9}, {"order": "no moments", "energy_meV_per_magnetic_atom": 0}]}, "structure": {"cell": {"a": 7.208, "c": 2.814}, "sites": [["V", "3f", 0.365, 0, 0], ["Ir", "1a", 0, 0, 0], ["Ir", "2d", "1/3", "2/3", 0.5], ["Ga", "3g", 0.7015, 0, 0.5]], "relaxed_in": "r²SCAN", "starting_structure": "a calculated one from the Open Quantum Materials Database"}, "ground_state": {"method": "r²SCAN", "program": "dft", "energy_above_hull_meV_per_atom": 2}, "notes_on_the_results": {"notes": ["By their coarse meshes of k-points, the list's energies can be several meV off.", "Spins are opposed in all of the V–V pairs at 2.81 Å and in 2/3 at 3.98 Å. Only some starts reach its moments, and DFT often gives such a metal moments that the real one lacks, so this one's may not be real.", "This is the lowest state found from nine collinear starts. The list's distances and energies, per V, are from rougher runs with fewer k-points, on the structure relaxed from parallel spins. With the two compared states relaxed and with the full k-points, this state lies 22 meV per V below the state without moments."]}}